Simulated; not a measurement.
{"formula": "Cr3Pd12Au", "space_group": "P4/mmm", "property": "electric field gradients and quadrupole couplings", "method": {"name": "r²SCAN", "program": "our DFT code", "known_error": "In our tests on 74 crystals, none a known magnet or with a U, 83 quadrupole couplings lay typically 10% from the measured ones, but small ones can be far off, and in four salts with nearly degenerate d orbitals Fe's Mössbauer splittings were mostly 1.6 to 3 times too large."}, "notes": ["The gradients are for atoms at rest. Vzz is the tensor's principal value of largest size. A coupling is the size of eQVzz/h, for the isotope's tabulated quadrupole moment Q (Stone, IAEA, INDC(NDS)-0833, 2021). A site's number counts its element's sites in the structure's order. The gradients are calculated with harder PAW data than usual, which can change the gradients at elements other than Au by about a tenth.", "Spin–orbit coupling is left out, which can move the gradients at and beside Au. In our tests it moved some heavy elements' by next to nothing, and Bi's in Bi₂Se₃ by over half.", "The gradients are those of the magnetic state, whose order, uneven filling of the orbitals or slight distortion can give a site a gradient or an asymmetry that the structure's symmetry forbids. Where it makes a site's atoms differ, the largest is given. An NQR line leaves out the hyperfine field of that order, which would split it.", "The remaining notes are on the crystal's structure and ground state.", "r²SCAN puts the magnetic metals Cr, Fe and Co too low in energy beside many of their compounds, so one that has been made can seem unstable, most of all where that element is among its competing phases.", "r²SCAN can give a metal moments that are too large, or that the real one lacks, and can choose the wrong order."], "caution": "Some of these results are doubtful; see the notes after them.", "structure": {"cell": {"a": 3.907, "c": 15.655}, "sites": [["Cr", "1a", 0, 0, 0], ["Cr", "2g", 0, 0, 0.2481], ["Pd", "1c", 0.5, 0.5, 0], ["Pd", "1d", 0.5, 0.5, 0.5], ["Pd", "2h", 0.5, 0.5, 0.2463], ["Pd", "4i", 0, 0.5, 0.1238], ["Pd", "4i", 0, 0.5, 0.3692], ["Au", "1b", 0, 0, 0.5]], "relaxed_in": "r²SCAN", "starting_structure": "a calculated one from the Alexandria database"}, "values": {"sites": {"Cr1": {"Vzz_1e21_V_per_m2": -0.59, "asymmetry": 0.0, "isotope": "53Cr", "quadrupole_coupling_size_MHz": 2.13, "highest_NQR_line_MHz": 1.06}, "Cr2": {"Vzz_1e21_V_per_m2": 1.03, "asymmetry": 0.0, "isotope": "53Cr", "quadrupole_coupling_size_MHz": 3.75, "highest_NQR_line_MHz": 1.88}, "Pd1": {"Vzz_1e21_V_per_m2": -3.71, "asymmetry": 0.0, "isotope": "105Pd", "quadrupole_coupling_size_MHz": 59.2, "highest_NQR_line_MHz": 17.8}, "Pd2": {"Vzz_1e21_V_per_m2": 2.17, "asymmetry": 0.0, "isotope": "105Pd", "quadrupole_coupling_size_MHz": 34.6, "highest_NQR_line_MHz": 10.4}, "Pd3": {"Vzz_1e21_V_per_m2": -3.37, "asymmetry": 0.0, "isotope": "105Pd", "quadrupole_coupling_size_MHz": 53.8, "highest_NQR_line_MHz": 16.1}, "Pd4": {"Vzz_1e21_V_per_m2": -3.91, "asymmetry": 0.25, "isotope": "105Pd", "quadrupole_coupling_size_MHz": 62.5, "highest_NQR_line_MHz": 18.5}, "Pd5": {"Vzz_1e21_V_per_m2": 1.48, "asymmetry": 0.57, "isotope": "105Pd", "quadrupole_coupling_size_MHz": 23.6, "highest_NQR_line_MHz": 6.71}}}, "ground_state": {"method": "r²SCAN", "program": "our DFT code", "energy_above_hull_meV_per_atom": 1, "magnetic_order": "antiferromagnetic"}, "notes_on_the_results": {"notes": ["At Au, a coarser mesh of k-points changes the gradient by 9%.", "By Löwdin's projections, Au's d orbitals hold 9.71 electrons, and dxy + dx²−y² − (dxz + dyz)/2 − dz² is −0.01, with z along the axis of Vzz. These counts move charge from anions to cations, so they compare only between sites with like neighbours, and to about 0.03 electron. A positive imbalance makes Vzz more positive, but uneven p orbitals, which aren't counted, often outweigh it.", "The gradient at Pd1, Pd2, Pd3, Pd4 and Pd5 is what is left of large parts that cancel. In our repeats of gradients over 0.3 × 10²¹ V/m² that passed our other checks, our DFT code's and VASP's sizes differed by over a quarter at 3 of 36 sites of Pd and 12 of 55 of Pt.", "At Cr1, Cr2, Pd1, Pd2, Pd3, Pd4 and Pd5, a coarser mesh of k-points may change the gradient by up to a quarter, or by 0.04 × 10²¹ V/m² where it is small."]}, "run_times": {"this_property": ["Our DFT code, r²SCAN single point with electric field gradients, 2 runs (32 atoms, spin-polarised, 800 eV cutoff): 2.0 min (128 k-points) and 3.0 min (200 k-points) on 16 vCPUs (Intel Xeon).", "Our DFT code, r²SCAN single point (32 atoms, 324 k-points, spin-polarised): 5.0 min on 16 vCPUs (Intel Xeon).", "Together these used 2.7 vCPU-hours."]}}